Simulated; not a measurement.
{"formula": "AlZrSbO6", "space_group": "P4_2nm", "property": "piezoelectric response", "method": {"name": "r²SCAN, from the Berry phases and stresses of strained cells, the Born charges and the vibrations at Γ, at 0 K", "program": "dft", "known_error": "In our tests of r²SCAN on three crystals like wurtzite, d₃₃ was 2 to 20% from the measured one, and a soft crystal's coefficients, or those whose electrons' and atoms' parts largely cancel, can be much further off."}, "notes": ["The coefficients are the independent ones of one domain, in Voigt's notation, with x along a and y in the plane of a and b. e is for a held strain, and d for a free crystal. Both change sign in the inverted crystal.", "The values leave out spin–orbit coupling.", "The remaining notes are on the crystal's structure and ground state.", "The gap in r²SCAN is typically 20 to 30% too narrow, by our tests."], "caution": "Some of these results are doubtful; see the notes after them.", "structure": {"cell": {"a": 4.658, "c": 9.209}, "sites": [["Al", "2a", 0, 0, 0], ["Zr", "2a", 0, 0, 0.3315], ["Sb", "2a", 0, 0, 0.6663], ["O", "4c", 0.1839, 0.1839, 0.8373], ["O", "4c", 0.1973, 0.1973, 0.1557], ["O", "4c", 0.2049, 0.2049, 0.5073]], "relaxed_in": "r²SCAN", "starting_structure": "a calculated one from the Alexandria database"}, "values": {"largest_longitudinal_e_C_per_m2": 0.4, "largest_longitudinal_d_pC_per_N": 1.6, "largest_shear_d_pC_per_N": 3.8, "size_of_hydrostatic_d_pC_per_N": 0.7, "largest_longitudinal_g_mV_m_per_N": 11.1, "largest_thickness_coupling_k2_percent": 0.3, "largest_shear_thickness_coupling_k2_percent": 1.1, "largest_clamped_film_e31f_C_per_m2": 0.53, "largest_harvesting_figure_GPa": 1.9, "e_C_per_m2": {"e15": -0.43, "e31": -0.23, "e33": 0.12}, "d_pC_per_N": {"d15": -3.8, "d31": -0.7, "d33": 0.7}, "elastic_constants_GPa": {"C11": 289, "C12": 178, "C13": 144, "C33": 458, "C44": 112, "C66": 208}}, "ground_state": {"method": "r²SCAN", "program": "dft", "energy_above_hull_meV_per_atom": 60, "magnetic_order": "none"}, "notes_on_the_results": {"notes": ["The longitudinal e is largest in size along any direction 57° from c, at −0.40 C/m². Of that, −0.01 comes from the electrons with the atoms held, and −0.39 from the atoms' shifts.", "A plate's most nearly longitudinal thickness vibration has a coupling k² of up to 0.3%, with the plate's normal along (x, y, z) = (0.87, 0.00, 0.48). Along it, the static permittivity with the cell held is 16.6, and the stiffness against stretching is 327 GPa. A shear thickness vibration's k² is up to 1.1%, with the normal along any direction normal to c. Its motion is along (x, y, z) = (0.00, 0.00, 1.00) if the normal lies along x, with an e of 0.43 C/m² in size and a stiffness at zero field of 112 GPa. The static permittivity along that normal is 17.3.", "In a film that its substrate holds in the plane, the transverse coefficient e₃₁,f, which is the charge on its faces for a stretch in the plane, is up to 0.53 C/m² in size, with the film's normal along any direction 61° from c. With that normal, e₃₁,f is +0.53 C/m² for a stretch along (x, y, z) = (−0.48, 0.00, 0.88) if the normal lies between x and z, against +0.07 for one across that. Of the +0.53, +0.01 comes from the electrons with the atoms held, and +0.52 from the atoms' shifts. The harvesting figure e₃₁,f²/ε is up to 1.9 GPa, with the normal along (x, y, z) = (0.61, 0.61, 0.50), where the film's relative permittivity is 16.6.", "In size, the largest longitudinal d is 1.6 pC/N, along any direction 58° from c. The largest voltage coefficient g of a plate with electrodes on its faces, which is d over the free crystal's permittivity, both along its normal, is 11.1 mV m/N, along any direction 56° from c. The largest shear coefficient of any cut is 3.8 pC/N in size, with the field along any direction normal to c, and the shear in a plane that contains the field. The hydrostatic coefficient, which is the polarisation that an equal pressure on all sides gives, is 0.7 pC/N in size. For a field along the polar axis, in whichever sense gives the larger result, the least of the three principal strain coefficients is −0.7 pC/N. That is no further from zero than its error of 0.8 pC/N, so its sign isn't settled."]}, "run_times": {"this_property": ["r²SCAN DFPT Γ-point phonons, permittivity and Born charges with their ground state (18 atoms, 75 k-points, further k-points of its own for the field's response): 54 s on 16 vCPUs (Intel Xeon).", "r²SCAN single point with Berry-phase polarisation, 5 runs (18 atoms, 108 k-points): 27 to 44 s each on 4 vCPUs (Intel Xeon), summing to 3.0 min.", "Together these used 26 vCPU-minutes."]}}